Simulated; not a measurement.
{"formula": "MgCuAs", "space_group": "P4/nmm", "property": "lattice thermal conductivity", "of": {"temperature_K": 300}, "method": {"name": "the phonons' Boltzmann equation with three-phonon, four-phonon and isotope scattering, and wave-like tunnelling between branches, on forces from r²SCAN", "program": "The DFT code, phono3py 4.13 and FourPhonon 1.3, with our own scripts for the force constants", "known_error": "In our test of r²SCAN near 300 K on 7 crystals with such strongly damped phonons, it was typically a factor of 1.4 from the measured value, and mostly too low."}, "notes": ["The crystal is taken as perfectly ordered, and any mixing of its elements on one kind of site, as in a solid solution, would usually lower the conductivity, and greatly if their masses differ widely.", "The conductivity is a mean over directions, for the perfect lattice as it is at 0 K, whether or not that survives to this temperature.", "The force constants were fitted to the forces in 108 randomly displaced supercells, without the long-range forces of Born charges, for which the crystal's gap in r²SCAN is too narrow.", "The strongest bonds set the cubic forces' share, which says little of a loosely held atom.", "The carriers' medians are weighted by the heat that each mode carries, and that of the free path needn't be the product of the other two. These medians follow whichever modes still carry the heat, so more scattering can raise them.", "Branches are counted from the lowest at each wavevector.", "The phonons' mesh has 2,025 wavevectors, and a listed mode's share of the heat is that of all its equivalent wavevectors together. The modes nearest Γ also stand for the longer waves that the mesh misses, so their shares, and those of the lowest frequencies, depend on the mesh. The four-phonon rates are sampled at random, so the lifetime and share of a mode that is scattered mostly that way can be far off.", "Tunnelling between branches is in the conductivity, and is left out of the shares of the heat and of the medians.", "The grains' walls are taken to scatter every phonon. The values by axis within one grain have the bulk crystal's tunnelling.", "Wavevectors q are in the reciprocal axes of the conventional cell.", "The remaining notes are on the crystal's structure and ground state.", "A real form can lie above another if it is made at high pressure or temperature. DFT can also misrank two forms, as r²SCAN puts rutile above anatase, and hcp Co above bcc."], "caution": "Some of these results are doubtful; see the notes after them.", "values": {"conductivity_W_per_m_K": 1.6, "conductivity_by_axis_W_per_m_K": {"a": 1.7, "b": 1.7, "c": 1.6}, "isotopically_pure_conductivity_W_per_m_K": 1.7, "conductivity_in_100_nm_grains_W_per_m_K": 1.3, "conductivity_by_axis_within_one_100_nm_grain_W_per_m_K": {"a": 1.4, "b": 1.4, "c": 1.1}, "frequency_below_which_heat_is_carried_in_100_nm_grains_cm-1": {"50%": 58, "90%": 206}, "percent_of_heat_by_the_lowest_three_branches_in_100_nm_grains": 63, "lattice_thermal_diffusivity_mm2_per_s": 0.68, "isochoric_heat_capacity_MJ_per_m3_K": 2.4, "heat_carriers": {"median_free_path_nm": 11, "median_speed_km_per_s": 2.5, "median_lifetime_ps": 4.4, "percent_of_heat_capacity_that_carries_half_the_heat": 0.55}, "frequency_below_which_heat_is_carried_cm-1": {"50%": 43, "90%": 185}, "percent_of_heat_by_frequency_cm-1": {"0 to 50": 57, "50 to 100": 20, "100 to 150": 7, "150 to 200": 9, "200 to 250": 3, "250 to 300": 5}, "percent_of_heat_by_branch": {"1": 17, "2": 28, "3": 27, "4": 3, "5": 1, "6": 1, "7 to 18": 23}, "modes_that_carry_the_most_heat": [{"branch": 3, "at": "q = (1/15, 0, 0)", "equivalent_wavevectors": 4, "frequency_cm-1": 29, "speed_km_per_s": 5.0, "lifetime_ps": 26, "percent_of_heat": 6.7}, {"branch": 3, "at": "q = (0, 0, 1/9)", "equivalent_wavevectors": 2, "frequency_cm-1": 30, "speed_km_per_s": 5.0, "lifetime_ps": 40, "percent_of_heat": 5.7}, {"branch": 3, "at": "q = (1/15, 0, 1/9)", "equivalent_wavevectors": 8, "frequency_cm-1": 43, "speed_km_per_s": 4.9, "lifetime_ps": 11, "percent_of_heat": 5.0}, {"branch": 2, "at": "q = (1/15, 0, 0)", "equivalent_wavevectors": 4, "frequency_cm-1": 17, "speed_km_per_s": 3.0, "lifetime_ps": 46, "percent_of_heat": 4.2}, {"branch": 2, "at": "q = (1/15, 0, 1/9)", "equivalent_wavevectors": 8, "frequency_cm-1": 21, "speed_km_per_s": 2.5, "lifetime_ps": 38, "percent_of_heat": 4.2}, {"branch": 2, "at": "q = (1/15, 1/15, 1/9)", "equivalent_wavevectors": 8, "frequency_cm-1": 30, "speed_km_per_s": 2.9, "lifetime_ps": 17, "percent_of_heat": 2.3}, {"branch": 3, "at": "q = (1/15, 1/15, 1/9)", "equivalent_wavevectors": 8, "frequency_cm-1": 48, "speed_km_per_s": 4.4, "lifetime_ps": 7.2, "percent_of_heat": 2.2}, {"branch": 2, "at": "q = (1/15, 1/15, 0)", "equivalent_wavevectors": 4, "frequency_cm-1": 25, "speed_km_per_s": 3.0, "lifetime_ps": 24, "percent_of_heat": 1.9}], "heat_capacity_weighted_anharmonic_linewidth_percent_of_frequency": 6.8, "cubic_forces_at_classical_thermal_displacements_percent_of_harmonic": 24, "four_phonon_percent_of_heat_carrying_phonons_scattering": 20, "tunnelling_percent_of_conductivity": 12}, "structure": {"origin_choice": 2, "cell": {"a": 3.961, "c": 6.266}, "sites": [["Mg", "2c", 0.25, 0.25, 0.3209], ["Cu", "2a", 0.75, 0.25, 0], ["As", "2c", 0.25, 0.25, 0.7466]], "relaxed_in": "r²SCAN", "starting_structure": "a calculated one from the Materials Project"}, "ground_state": {"method": "r²SCAN", "program": "dft", "energy_above_hull_meV_per_atom": 22, "magnetic_order": "none"}, "notes_on_the_results": {"notes": ["The conductivity would be 29% higher without four-phonon scattering, and unchanged in the relaxation-time approximation.", "Our own correction for the longest sound waves, which phono3py's mesh samples poorly, gives 13% of the conductivity.", "Tunnelling isn't calculated again for the mean values without four-phonon scattering, with one isotope of each element and in grains, but is held at 0.20 W/(m K).", "By the fitted force constants, the lowest optical mode at Γ is 73 cm⁻¹, moving the atoms mostly perpendicular to c, with 54% of its kinetic energy on Cu and 44% on As; and the lowest mode of the waves that double the cell, at Z, is 47 cm⁻¹, moving the atoms mostly perpendicular to c, with 63% of its kinetic energy on Cu and 28% on As.", "At 300 K its phonons are strongly damped. Heat then also shifts their frequencies, which is left out, and can change the value by a third or more.", "A separate calculation of its harmonic spectrum, by frozen waves, found no imaginary mode at its own wavevectors.", "The remaining notes are on the crystal's structure and ground state.", "Another structure of this formula, in space group Pnma, lies 7 meV per atom below the crystal.", "In r²SCAN, a gap as narrow as this crystal's is often half the real one, or less."]}, "run_times": {"this_property": ["Drawing of randomly displaced supercells: 1 s on 4 vCPUs (Intel Xeon).", "r²SCAN single point, 110 runs: from 8 s (18 atoms, 60 k-points) to 55 s (30 atoms, 56 k-points) on 16 vCPUs (AMD EPYC), summing to 40 min.", "r²SCAN single point, 2 runs (18 atoms, 56 k-points): 34 to 35 s each on 4 vCPUs (AMD EPYC).", "phono3py and FourPhonon, phonon Boltzmann transport with three-phonon scattering and randomly sampled four-phonon processes, after a fit of force constants to given forces (6 atoms, 2,025 three-phonon q-points): 3.3 min on 16 vCPUs (AMD EPYC).", "Together these used 12 vCPU-hours."]}}